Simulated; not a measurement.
{"material": "amorphous Zn₇₅Si₁₄Ga₁₁ oxide", "family": "amorphous oxide semiconductors", "design": {"base": "Zn", "second": "Ga", "second_percent": 11, "third": "Si", "third_percent": 14, "fourth": null, "fourth_percent": 0}, "nominal_atomic_percent": {"Ga": 5.01, "O": 54.44, "Si": 6.38, "Zn": 34.17}, "method": "One cell of this glass, which learned potentials quenched from the melt and DFT then relaxed. One cell's values scatter about the glass's. Springs kept the hot anions from pairing. So fast a quench leaves more disorder than a real glass has, and the composition may really crystallise or unmix. VASP then calculated the cells in r²SCAN+rVV10 at one k-point, without spin. A cell counts as relaxed if no force is over 0.15 eV/Å. A learned potential proposes how the ions follow a strain or a field, and directions in which it slides are pinned. That can leave one cell's modulus a fifth too high. The moduli are Voigt's averages, an upper bound. Neighbours are counted within 1.32 times the cation's usual distance to its three nearest anions, and their means are over the cations. The mean bond length averages each kind of bond's median. The formation energy is from the elements' crystals and molecules, whose runs had their own cutoff and k-meshes, with no correction. The electrons' responses are plain r²SCAN's. ε∞ is from our DFT code, by perturbation theory on a 3×3×3 mesh, with the cells as VASP had relaxed them. The ions' part of κ is VASP's, with Born charges from a finite field at one k-point. The spectrum is VASP's, of independent electrons on a 3×3×3 mesh, with the empty bands raised by HSE06's shift. Tauc's line is fitted where α is 30,000 to 200,000 per cm, and no gap is given where it ends well below the cells' lowest transitions. The index is at 633 nm, from our DFT code's ε∞, with that spectrum's dispersion.", "check_against_measurements": {"summary": "Against measurements on dense films and bulk glasses of oxides and oxynitrides, this method's mean error, and its root-mean-square error in a change, were: density 1% low and 5% (45 cases); Young's modulus 18% low and 21% (29 cases); index 1% high and 3% (34 cases); dielectric constant κ 3% low and 37% (76 cases); Tauc gap 13% low and 23% (31 cases, and 1 with no value). Over amorphous materials of all sorts, they were 1% high and 2% for 50 bond lengths, and 1% high and 13% for 53 coordination numbers. No formation energy or thermal conductivity was compared. Those cases had ε∞ from VASP's finite field at one k-point, so the index and κ with our DFT code's ε∞ haven't been compared with measurements.", "properties": {"density": {"bar": "met", "least_change_taken_as_resolved": "12%"}, "Young's modulus": {"bar": "missed, with an error in a change of 21% (23% among films), against a bar of 11% and 64% for predicting no change", "least_change_taken_as_resolved": "26%"}, "refractive index": {"bar": "missed, with an error in a change of 4.1% among films, against a bar of 3.5% and 19% for predicting no change", "least_change_taken_as_resolved": "7%"}, "dielectric constant κ": {"bar": "missed, with an error in a change of 37% (45% among films), against a bar of 15% and 90% for predicting no change", "least_change_taken_as_resolved": "57%"}, "mean bond length": {"bar": "missed, with an error in a change of 2.7% among films, against a bar of 2% and 22% for predicting no change", "least_change_taken_as_resolved": "4%"}, "mean coordination number": {"bar": "missed, with an error in a change of 13% (15% among films), against a bar of 10% and 69% for predicting no change", "least_change_taken_as_resolved": "17%"}}}, "atoms_in_the_cell": {"Ga": 6, "O": 56, "Si": 6, "Zn": 35}, "density_g_per_cm3": 5.105, "youngs_modulus_gpa": 104.18, "mean_coordination": 4.277, "mean_bond_length_angstrom": 1.935, "formation_energy_ev_per_atom": -1.868, "static_dielectric_constant": 11.651, "refractive_index": 1.958, "bulk_modulus_gpa": 114.272, "shear_modulus_gpa": 38.641, "electronic_dielectric_constant": 3.694, "hse06_gap_between_levels_at_gamma_ev": 2.957, "failures": [], "structure_from_the_learned_potential": {"cubic_cell_side_angstrom": 10.727, "positions_angstrom": {"Ga": [[2.769, 10.626, 2.039], [5.478, 8.868, 1.667], [9.013, 3.463, 3.278], [3.261, 1.076, 4.61], [3.94, 6.404, 5.957], [2.671, 9.105, 9.875]], "O": [[3.872, 4.799, 9.656], [4.606, 10.623, 1.487], [2.218, 1.53, 2.815], [5.516, 4.921, 2.681], [10.18, 1.074, 7.339], [5.95, 8.792, 6.559], [9.79, 0.241, 10.158], [3.026, 9.957, 3.792], [2.413, 7.289, 10.376], [9.896, 2.212, 4.584], [9.865, 2.51, 1.873], [4.881, 7.292, 4.69], [0.593, 5.498, 8.711], [7.636, 6.579, 2.646], [6.702, 8.576, 0.348], [4.433, 9.474, 9.591], [5.844, 7.072, 8.936], [2.799, 5.6, 4.71], [6.9, 10.723, 8.082], [3.174, 7.189, 7.445], [9.974, 5.041, 3.762], [4.743, 0.431, 5.523], [6.149, 9.193, 3.359], [6.38, 5.889, 0.412], [7.998, 6.796, 5.753], [4.701, 4.789, 6.575], [3.905, 2.874, 4.26], [1.468, 4.029, 6.65], [2.847, 5.09, 1.796], [0.217, 10.219, 3.034], [7.523, 3.797, 4.506], [1.853, 2.127, 9.265], [8.495, 0.05, 2.349], [7.239, 2.447, 6.934], [8.293, 7.01, 9.541], [8.558, 8.915, 7.254], [1.91, 9.984, 0.591], [6.101, 1.64, 2.822], [4.554, 1.674, 8.561], [2.046, 1.312, 6.009], [10.432, 5.801, 0.791], [4.322, 2.457, 0.962], [0.251, 6.404, 6.258], [7.12, 4.925, 7.895], [6.603, 1.132, 0.26], [0.937, 7.264, 3.036], [4.252, 7.542, 1.722], [0.1, 8.447, 9.099], [9.657, 4.207, 6.945], [2.151, 9.854, 8.17], [7.923, 4.134, 1.747], [0.657, 8.952, 5.808], [7.621, 10.663, 5.515], [8.996, 8.578, 3.898], [9.209, 2.892, 9.867], [9.696, 8.545, 1.397]], "Si": [[9.485, 9.532, 2.676], [7.214, 9.773, 6.825], [6.879, 5.362, 1.918], [5.447, 1.356, 1.366], [6.851, 7.219, 10.241], [0.306, 5.053, 7.185]], "Zn": [[7.064, 0.151, 3.664], [3.525, 2.856, 9.881], [8.263, 3.438, 8.354], [6.513, 4.097, 6.199], [8.839, 5.148, 5.359], [0.012, 1.797, 9.302], [0.838, 10.603, 6.692], [3.112, 3.289, 2.345], [9.448, 9.909, 8.622], [8.667, 1.528, 6.015], [0.074, 9.485, 0.169], [5.642, 0.241, 9.536], [0.218, 1.414, 3.049], [4.731, 8.427, 8.039], [1.519, 6.471, 1.33], [9.636, 6.738, 2.42], [1.288, 8.068, 7.478], [0.398, 2.482, 6.113], [7.019, 7.589, 4.21], [10.192, 6.785, 9.868], [7.624, 6.835, 7.654], [3.125, 3.866, 5.695], [4.091, 6.033, 0.483], [4.782, 9.294, 4.829], [9.603, 8.09, 5.69], [2.462, 5.943, 8.958], [4.0, 6.223, 3.169], [5.772, 3.306, 3.729], [1.354, 8.886, 3.978], [2.822, 0.962, 8.049], [5.659, 1.338, 6.979], [0.933, 5.869, 4.377], [9.663, 4.073, 0.562], [5.361, 5.09, 8.553], [8.602, 1.257, 0.666]]}}, "structure_relaxed_by_dft": {"cubic_cell_side_angstrom": 10.705, "positions_angstrom": {"Ga": [[2.755, 10.608, 2.031], [5.459, 8.857, 1.654], [8.992, 3.445, 3.26], [3.252, 1.074, 4.599], [3.932, 6.38, 5.95], [2.651, 9.095, 9.837]], "O": [[3.867, 4.786, 9.65], [4.593, 10.609, 1.48], [2.216, 1.536, 2.817], [5.495, 4.915, 2.674], [10.152, 1.05, 7.329], [5.927, 8.769, 6.551], [9.76, 0.244, 10.138], [3.028, 9.933, 3.787], [2.394, 7.278, 10.348], [9.873, 2.202, 4.571], [9.864, 2.506, 1.853], [4.871, 7.272, 4.679], [0.58, 5.48, 8.708], [7.621, 6.56, 2.643], [6.699, 8.576, 0.344], [4.426, 9.454, 9.595], [5.824, 7.063, 8.916], [2.791, 5.568, 4.705], [6.916, 10.692, 8.079], [3.151, 7.165, 7.437], [9.96, 5.024, 3.74], [4.729, 0.428, 5.525], [6.132, 9.171, 3.351], [6.369, 5.883, 0.408], [7.965, 6.768, 5.728], [4.697, 4.77, 6.577], [3.906, 2.871, 4.262], [1.473, 4.014, 6.661], [2.824, 5.082, 1.791], [0.227, 10.19, 3.02], [7.501, 3.792, 4.495], [1.851, 2.125, 9.246], [8.482, 0.065, 2.342], [7.228, 2.441, 6.919], [8.284, 7.011, 9.518], [8.542, 8.871, 7.231], [1.892, 9.976, 0.578], [6.088, 1.633, 2.829], [4.555, 1.687, 8.544], [2.041, 1.325, 6.006], [10.412, 5.797, 0.791], [4.311, 2.466, 0.974], [0.246, 6.385, 6.249], [7.118, 4.923, 7.9], [6.589, 1.149, 0.255], [0.938, 7.242, 3.028], [4.232, 7.526, 1.717], [0.107, 8.451, 9.056], [9.638, 4.177, 6.923], [2.18, 9.838, 8.117], [7.898, 4.112, 1.733], [0.655, 8.93, 5.786], [7.607, 10.634, 5.506], [8.977, 8.558, 3.886], [9.184, 2.885, 9.857], [9.663, 8.522, 1.386]], "Si": [[9.464, 9.515, 2.664], [7.201, 9.74, 6.813], [6.861, 5.347, 1.91], [5.436, 1.362, 1.368], [6.839, 7.215, 10.213], [0.303, 5.035, 7.18]], "Zn": [[7.054, 0.146, 3.66], [3.518, 2.846, 9.88], [8.246, 3.419, 8.34], [6.521, 4.108, 6.199], [8.828, 5.135, 5.339], [0.019, 1.794, 9.304], [0.845, 10.572, 6.679], [3.096, 3.297, 2.355], [9.421, 9.919, 8.58], [8.648, 1.519, 5.998], [0.065, 9.465, 0.163], [5.64, 0.232, 9.517], [0.221, 1.406, 3.033], [4.697, 8.418, 8.026], [1.516, 6.478, 1.316], [9.613, 6.726, 2.42], [1.277, 8.037, 7.446], [0.385, 2.478, 6.106], [6.978, 7.56, 4.202], [10.177, 6.792, 9.848], [7.619, 6.831, 7.63], [3.124, 3.835, 5.713], [4.094, 6.013, 0.49], [4.763, 9.275, 4.815], [9.582, 8.067, 5.667], [2.453, 5.914, 8.952], [3.968, 6.211, 3.165], [5.753, 3.301, 3.73], [1.363, 8.854, 3.967], [2.827, 0.987, 8.001], [5.651, 1.343, 6.961], [0.937, 5.828, 4.354], [9.663, 4.07, 0.56], [5.356, 5.074, 8.547], [8.576, 1.275, 0.645]]}}, "run_times": ["r²SCAN response to a field in our DFT code, 4 runs (99 to 103 atoms): 24 to 29 s each on one H100."]}